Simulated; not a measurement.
{"step": "MoO2Br2* → MoO2Br* + Br*", "covered_by": "Br*, 4 in the cell, or 3.6 a nm²", "face": "Mo(110)", "about": "Part of a network of reactions for the thermal atomic layer deposition of Mo on itself. The slab was cut from the crystal at rev-vdW-DF2's lattice (a = 3.149 Å), and is 6.7 Å thick, with its lowest 50% of atoms held. In rev-vdW-DF2's tests of this slab with Cl, CO and an adatom, a finer k-mesh than the energies' moved an energy of adsorption by up to 0.03 eV (1.5%), a wider cell (where the site was the same) by 0.02 eV (0.8%), and more held layers by 0.02 eV (0.9%), where the percentages are of those energies' mean size. ", "method": "Plane-wave PAW DFT in our DFT code. rev-vdW-DF2 made the structures and vibrations, from starts that learned potentials proposed, and r²SCAN+rVV10, optB88-vdW and RPBE are single points on those structures. optB88-vdW is close kin to rev-vdW-DF2, so their agreement shows little. RPBE has no dispersion, so it binds large fragments too weakly, to the slab and to each other. A star marks what is adsorbed. Energies are electronic, with no zero-point energy unless they say so. PET-MAD ran with D3 dispersion. The slab is Mo64, with its lowest 32 atoms held, in a cell of 1.12 nm² by 22.5 Å, with a dipole correction. Its k-mesh is 2×2 shifted for structures and 3×3 for energies, which are extrapolated from a Gaussian smearing of 0.2 eV. Each energy had a search for lower electronic states. rev-vdW-DF2's also tested for a magnet, and the other methods have spin only where it found one. In a bond or a structure the slab's atoms are marked (s) and the layer's (l), and z is from the slab's highest atom under the layer alone. Atoms count as bonded within 1.22 times the sum of their covalent radii plus 0.1 Å, and hollows of different stacking aren't told apart. Wavenumbers are with the slab held still, so by the reduced mass the stretch of a bond to one of its atoms is too low, by up to about half where that atom is much the lighter. The layer is held still too, so the stretch of a heavy atom's bond to one of its light atoms can be several times too low. The layer's copies are spectators, and whatever the equation names is added to them. Every structure has that same count, which stay whole on the slab but are arranged anew, and its energy is taken against the layer alone, as its own search arranged it, which needn't be the lowest way. What is added can squeeze the spectators into the rest of a small cell, which can cost more than on a wide face at this coverage. Only a metal atom that is added, bare or in a complex, may bond to spectators, and not if one of its ligands is their like. Any other bond to one counts as another species, and so as another step. Whether such a layer would form, or last at a process's temperature, isn't tested here. Each reactant and product is at its lowest found, in a cell of its own with the whole layer. But MoO2Br2* was sought by landing the free molecule, so a lower form may lie behind a barrier. A path may pass through such a form, and the values still count from the given one.", "the_layer_alone_in_rev-vdW-DF2": {"copies_by_their_bonds": {"Br to 3 Mo": 4}}, "search": "The learned potential PET-MAD began 18 scans and 40 guesses with the bonds half made, tried tops in 64 further arrangements of the spectators, and refined the lowest. DFT tried 3 of its lowest paths, and a lower one may exist. Moves between sites, of the spectators too, are taken to be faster than the step.", "known_errors": ["Against 15 barriers of small molecules on Ru, Rh, Ir and NiAl, derived from measurements (three are those of functionals that match molecular beams, one of them RPBE), the mean absolute error was 0.41 eV (46% of the mean size) in rev-vdW-DF2, 0.50 (55%) in r²SCAN+rVV10, 0.35 (39%) in optB88-vdW and 0.16 (18%) in RPBE. On average rev-vdW-DF2 put the 7 from the gas 0.56 eV (77%) too low, the 5 splittings on the surface 0.29 eV (31%) too low and the 3 recombinations 0.28 eV (22%) too high. In rev-vdW-DF2, 29 differences between them of over 0.2 eV (0.87 on average) were 58% off, and 86% had the right sign. So rev-vdW-DF2 missed our pass mark (0.2 eV and 25%, with differences under 50% off and 85% right in sign). RPBE met it. Trends between faces are barely tested. No measured case had a halogen, a precursor or a large ligand, or was on Mo or a silicide.", "In all 26 whole reactions that were checked against tabulated enthalpies (of metal halides, carbonyls and RuO₄), all four methods put the way from the gaseous precursor to the film too far uphill, by a mean 1.6 to 1.9 eV a molecule (47% to 57% of the mean size). Their spread doesn't show this error, and how it's shared among the steps is unknown.", "That check is of clean faces. Among spectators only two values were checked, water's binding among O on Ru and CO's barrier to burning among O on Rh (with 0.44 of a layer, against the measured 0.5), and the mean absolute error was 0.18 eV (20% of the mean size) in rev-vdW-DF2, 0.33 (37%) in r²SCAN+rVV10, 0.18 (21%) in optB88-vdW and 0.27 (30%) in RPBE. These are too few for a pass.", "A lower arrangement may exist. A fragment that is no step's reactant has seldom had such a start.", "Of 161 random states and tops on covered faces, a search twice as long from another seed found one lower by over 0.1 eV for 29 (18%), by 1.12 eV at most, and only a higher one for 25. It found one for 1 of the 2 that had none.", "In 14 random cases with no spin in the narrower cells, VASP's r²SCAN+rVV10 gave the saddles' heights over their two ends within 0.008 eV of this program's on average (1.0% of their mean size), and 0.04 eV at worst."], "outcome": "The top is a saddle that was converged on DFT's forces, with a negative curvature along its mode. DFT relaxations from its two sides gave the structures before and after it. Those could stop at 0.05 eV/Å, so either may be a shelf and no true minimum.", "top_above_the_reactants_eV": {"covered": {"rev-vdW-DF2": 0.35, "r²SCAN+rVV10": 0.51, "optB88-vdW": 0.27, "RPBE": 0.2, "range": "0.31 eV, 93% of their mean size (0.24 eV without RPBE)"}, "clean": {"rev-vdW-DF2": 0.26, "r²SCAN+rVV10": 0.3, "optB88-vdW": 0.25, "RPBE": 0.23}}, "top_above_the_free_molecule_eV": {"covered": {"rev-vdW-DF2": -4.49, "r²SCAN+rVV10": -4.98, "optB88-vdW": -4.5, "RPBE": -2.21, "range": "2.77 eV, 68% of their mean size (0.49 eV without RPBE)", "signs": "agree"}, "clean": {"rev-vdW-DF2": -5.18, "r²SCAN+rVV10": -5.75, "optB88-vdW": -5.12, "RPBE": -3.07}}, "rise_of_the_top_from_the_clean_face_eV": {"rev-vdW-DF2": 0.69, "r²SCAN+rVV10": 0.77, "optB88-vdW": 0.62, "RPBE": 0.86, "range": "0.24 eV, 33% of their mean size (0.15 eV without RPBE)", "signs": "agree"}, "entrance": "PET-MAD pressed the molecule through the layer onto the slab and lifted it off in several ways, and DFT relaxed only the highest point of the lowest one or two, with the height of its centre held and springs that keep its bonds from stretching far, which can raise it. A point whose layer then moved by over 0.8 Å is passed over, so the easiest way in may be lower. It lay 3.3 Å from the slab, and at -0.52 eV against the free molecule in rev-vdW-DF2. So no clear barrier over the gas was seen, but the potential may hide one further in.", "rates": {"about": "By transition-state theory, at kT/h over the highest in free energy of the top and the two sides, with no tunnelling, diffusion or count of equivalent paths. Where two fragments meet, a constant is per site, and is to be multiplied by both coverages. The adsorbate's atoms vibrate harmonically on a rigid slab, with imaginary modes and those under 50 cm⁻¹ raised to that, which understates the entropy of what is loosely bound. They leave out the layer's own vibrations and the entropy of its arrangements. The products apart have no energy here, so no rise to them is counted.", "°C": [200, 300, 400], "forward": {"rev-vdW-DF2_zero_point_change_to_the_top_eV": -0.01, "rev-vdW-DF2_prefactor_over_the_top_at_300_°C_per_s": "3.0e+12", "log10_rate_constant_per_s": {"rev-vdW-DF2": [8.9, 9.5, 10.0], "r²SCAN+rVV10": [7.1, 8.0, 8.7], "optB88-vdW": [9.6, 10.1, 10.5], "RPBE": [10.4, 10.8, 11.0], "range": [3.3, 2.8, 2.3], "range_without_RPBE": [2.5, 2.1, 1.8]}}, "from_the_gas": {"about": "Of an ideal gas that is trapped at every collision, and then either leaves or takes this step, on 15 sites a nm². It assumes a free way to where the path begins, which may be a ready hole in the layer, so the real chance may be orders of magnitude lower.", "collisions_per_site_and_s_at_10_Pa": [4800.0, 4300.0, 4000.0], "log10_chance_per_collision_if_the_way_in_is_free": {"rev-vdW-DF2": [0.0, 0.0, 0.0], "r²SCAN+rVV10": [0.0, 0.0, 0.0], "optB88-vdW": [0.0, 0.0, 0.0], "RPBE": [0.0, 0.0, 0.0], "range": [0.0, 0.0, 0.0], "range_without_RPBE": [0.0, 0.0, 0.0]}}}, "in_rev-vdW-DF2": {"apart": {"MoO2Br2*": "Mo to 4 Mo; Br to 2 Mo; Br to 3 Mo; O to 2 Mo; O to 3 Mo", "Br*": "Br to 3 Mo"}, "along_the_path": {"before": {"eV_against_the_top_on_the_structures_mesh": -0.1, "parting_Mo1–Br2_Å": 2.89, "bonded": "Mo to 4 Mo; Br to 2 Mo; Br to 1 Mo; O to 1 Mo; O to 2 Mo"}, "top": {"eV_against_the_top_on_the_structures_mesh": 0.0, "parting_Mo1–Br2_Å": 3.86, "bonded": "Mo to 4 Mo; Br to 2 Mo; Br to 1 Mo; O to 1 Mo; O to 2 Mo"}, "after": {"eV_against_the_top_on_the_structures_mesh": -0.02, "parting_Mo1–Br2_Å": 4.21, "bonded": "Mo to 4 Mo; Br to 3 Mo; Br to 1 Mo; O to 1 Mo; O to 2 Mo"}}, "at_the_top": {"bonds_to_the_slab_Å": {"Mo1–Mo(s)": [2.41, 2.85, 2.88, 3.05], "Br2–Mo(s)": [2.65, 2.65], "Br3–Mo(s)": [2.75], "O4–Mo(s)": [2.02], "O5–Mo(s)": [2.04, 2.24]}, "own_bonds_Å": {"Mo1–Br3": 2.67, "Mo1–O4": 1.85, "Mo1–O5": 1.92}, "bader_charge_e": -1.87, "bader_charges_e": {"Mo1": 1.18, "Br2": -0.5, "Br3": -0.51, "O4": -0.99, "O5": -1.05}, "work_function_eV": {"the_layer_alone": 4.43, "with_it": 4.6}, "wavenumbers_cm-1": "41 64 76 93 105 114 157 167 188 216 267 385 408 569 662", "to_the_nearest_spectators_Å": ["O5–Br(l) 3.30", "O4–Br(l) 3.47", "Br2–Br(l) 3.50"], "structure_Å": "Mo1 0.00 0.00 1.97; Br2 1.14 3.68 2.21; Br3 2.54 0.47 2.64; O4 -1.72 0.67 2.13; O5 0.36 -1.86 1.68; Mo(s) 1.53 -1.77 0.02; Mo(s) 0.68 0.91 -0.15; Mo(s) -1.20 -1.77 0.07; Mo(s) -2.07 0.87 0.15; Mo(s) -0.26 3.44 -0.02; Mo(s) 2.52 3.39 -0.03; Mo(s) 3.35 0.78 0.03; Br(l) 0.95 -5.08 2.10; Br(l) -4.73 2.38 2.10; Br(l) 0.46 7.11 2.09"}}, "doubts": ["Some of these results are doubtful; see the notes after them."], "notes_on_the_results": {"doubts": ["On PET-MAD 6 of 56 starts of MoO2Br2* broke up, so it may split where it reaches the slab, as most of those starts put it in a ready hole in the layer. Its state is only the lowest that stayed whole.", "On PET-MAD 97 of 112 starts of MoO2Br2* on the clean face broke up, so it may split as it lands. Its state is only the lowest that stayed whole.", "On a rigid slab the saddle has no imaginary mode, so its lowest one is left out of the rates."]}, "run_times": ["a search for a fragment's layers with the learned potential PET-MAD (78 atoms): 1,186 s on 16 vCPUs (AMD EPYC).", "anneals by molecular dynamics, and relaxations with a learned potential, and not DFT (68 atoms): 87 s on one shared H100.", "relaxations with a learned potential, and not DFT (68 atoms): 1 s on one shared H100.", "rev-vdW-DF2 relaxation of a slab in our DFT code, 5 runs (68 atoms): 41 to 48 s each on 16 vCPUs (AMD EPYC).", "rev-vdW-DF2 single point on a slab in our DFT code, with a search for lower electronic states, 3 runs (68 to 73 atoms): 23 to 262 s each on 16 vCPUs (AMD EPYC).", "a search for a fragment's poses with the learned potential PET-MAD (69 atoms): 492 s on 16 vCPUs (AMD EPYC).", "a search for a step's saddles with the learned potential PET-MAD, 2 runs (69 to 73 atoms): 241 to 796 s each on 16 vCPUs (AMD EPYC).", "a search for a fragment's poses among spectators with the learned potential PET-MAD (73 atoms): 461 s on 16 vCPUs (AMD EPYC).", "rev-vdW-DF2 search for a saddle and its ends in our DFT code, with the learned potential PET-MAD choosing the steps (73 atoms): 1,151 s on 16 vCPUs (Intel Xeon).", "r²SCAN+rVV10 single point on a slab in our DFT code, with a search for lower electronic states, 2 runs (68 to 73 atoms): 98 to 481 s each on 16 vCPUs (AMD EPYC, Intel Xeon).", "optB88-vdW single point on a slab in our DFT code, with a search for lower electronic states, 2 runs (68 to 73 atoms): 29 to 63 s each on 16 vCPUs (AMD EPYC).", "RPBE single point on a slab in our DFT code, with a search for lower electronic states, 2 runs (68 to 73 atoms): 28 to 182 s each on 16 vCPUs (AMD EPYC, Intel Xeon).", "rev-vdW-DF2 force constants of an adsorbate by finite differences in our DFT code (73 atoms): 616 s on 16 vCPUs (Intel Xeon)."]}